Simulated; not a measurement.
{"formula": "Hf4Zr3", "space_group": "P6_3/m", "property": "Bader charges", "method": {"name": "r²SCAN, with Bader's analysis of the density", "program": "our DFT code", "known_error": "In our tests on over 100 crystals, our DFT code's and VASP's mean charges of an element differed by 0.01 e in the median, and by about 0.3 e at most, in perchlorates, where our DFT code's match a calculation with all the electrons."}, "notes": ["Sites are numbered by element in the order of the structure's list, and are given only where an element's atoms differ by 0.05 e or more.", "A Bader charge is not an oxidation state: in a salt it's usually smaller, and in an alloy it also counts how the atoms share the space.", "Our own script averages the atoms' charges, and gives any maximum of the density on a bond between two like atoms of a non-metal or metalloid to those atoms.", "Electrons between the atoms, as in an electride, count as an atom's unless the density has a maximum there.", "The values leave out spin–orbit coupling."], "structure": {"cell": {"a": 8.521, "c": 5.089}, "sites": [["Hf", "2c", "1/3", "2/3", 0.25], ["Hf", "6h", 0.4808, 0.097, 0.25], ["Zr", "6h", 0.0496, 0.808, 0.25]], "relaxed_in": "r²SCAN", "starting_structure": "a calculated one from the Alexandria database"}, "values": {"mean_charges_e": {"Hf": -0.21, "Zr": 0.29}, "charges_of_unlike_sites_e": {"Hf1": -0.05, "Hf2": -0.27}, "mean_basin_volumes_Å3": {"Hf": 23.9, "Zr": 21.4}}, "ground_state": {"method": "r²SCAN", "program": "our DFT code", "energy_above_hull_meV_per_atom": 27, "magnetic_order": "none"}, "run_times": {"this_property": ["Our DFT code, r²SCAN single point with Bader charges (14 atoms, 360 k-points): 38 s on 16 vCPUs (AMD EPYC)."]}}